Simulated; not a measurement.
{"material": "amorphous SiO₂/largely crystalline HfO₂ with an oxide layer of 50% Ce and 50% Sn", "family": "dipole layers between amorphous silica and largely crystalline hafnia", "design": {"dopant": "Sn", "codopant": "Ce", "share": 50}, "added_cations_1e14_per_cm2": {"Ce": 3.63, "Sn": 3.63}, "method": "Learned potentials made this structure. NEP89 quenched the two films, and PET-MAD relaxed them, and then, with every mass set to 25 u, melted the middle of the stack at 5000 K, held it at 3200 K for 4.5 ps, cooled it to 1400 K in 9 ps and then to 100 K, and relaxed it. r²SCAN at 500 eV (PAW, Γ point, dipole correction) then relaxed it for up to 12 steps, towards 0.12 eV/Å. Atoms tagged 0 stayed where the potentials put them, and those tagged 2 moved as one body. The undoped stacks' and crystalline oxides' values were calculated beforehand in the DFT code, with the same PAW files. A threshold shift is the vacuum step of a blank, which is the same stack with a layer of HfO₂, less this stack's.", "check_against_measurements": "This method missed its check: for six elements, differences between mean shifts were 0.32 V off, where 0.25 was allowed and predicting no change gives 0.44. That supports a large change's direction, and not its size. The other quantities are unchecked. No measured shift was compared for Ce. No measured shift was compared for Sn.", "limits": "There is no silicon channel, gate metal or fixed charge, and the layer was put at the interface by hand. The potentials have no explicit long-range electrostatics. PET-MAD's energies favour large dipoles more than r²SCAN's do, so it probably exaggerates differences between layers. The slab's free faces can set its gap. The melt's height is fixed by an assumed volume for each oxide, which the added thickness mostly repeats.", "note": "This is one small glass. Its step scatters from glass to glass by 0.6 to 1.2 V, depending on the layer, so only the mean of many is a prediction. A state's shares are as the DFT code divides it among the atoms, and another division would give other shares.", "zero_of_the_shifts": "The blank only adds HfO₂ to HfO₂, which should shift nothing, yet its vacuum step lies 0.26 ± 0.05 V from that of the stack with no layer, for an unknown cause. So the zero of these shifts is unsure by about that much, and those from the blank were mostly more negative than the measured ones.", "threshold_shift_of_all_cells_V": {"mean": -0.331, "standard_error": 0.055, "cells": 119, "mean_from_the_stack_with_no_layer": -0.073}, "r2SCAN": {"vacuum_step_hafnia_less_silica_eV": -1.078, "slab_gap_eV": 1.009, "highest_filled_state_shares": {"O": 0.93, "Si": 0.0, "Hf": 0.07, "Ce": 0.0, "Sn": 0.0}, "lowest_empty_state_shares": {"O": 0.03, "Si": 0.0, "Hf": 0.0, "Ce": 0.96, "Sn": 0.0}, "threshold_shift_V": -0.466, "largest_force_left_eV_per_angstrom": 0.08, "dopants": {"Ce": {"effective_coordination_number": 4.84, "oxygen_bond_angstrom": 2.233, "share_of_its_oxygens_on_Si": 0.53, "share_of_its_oxygens_on_Hf": 0.4}, "Sn": {"effective_coordination_number": 4.61, "oxygen_bond_angstrom": 2.003, "share_of_its_oxygens_on_Si": 0.24, "share_of_its_oxygens_on_Hf": 0.59}}, "Si_O_Si_bridges": 41, "oxygens_on_one_Si": 14, "O_O_bonds": 0}, "structure_from_the_learned_potentials": {"cell_angstrom": [10.5, 10.5, 30.0], "elements": "O Si Si Si O O O Si O O O O O O O Si O O Si Si O O Si O O Si O O Si O Si O Si O Si O O O Si O O O O O Si Si O O O Si O O O O Si O O Si O O O O O Si O Si O Si Si Si O O O O O Hf O Hf O O Hf Hf Hf Hf Hf O O O Hf O O O O Hf O Hf O O O O O O O O O O O O O Hf O Hf Hf O Hf Hf O O O O Hf Hf O O O Hf O O Hf O Hf Hf Hf O O O Hf O O O O Hf O O Ce O Ce O O Sn Sn O O Sn O O O O O Ce O O O Sn O O Ce O", "tags": "111010100110101011000100100011101000011111101111011010101000010100111010111121111111212121222221221212221222122122211111211122211122221122122121111111111111111111111111", "positions_angstrom": [[10.498, 8.77, 13.24], [7.623, 9.492, 10.495], [1.352, 2.323, 18.305], [6.634, 8.382, 7.709], [5.522, 2.376, 11.114], [3.826, 2.789, 9.024], [7.054, 1.605, 13.291], [9.465, 2.589, 8.477], [0.504, 2.255, 8.013], [8.999, 6.624, 13.496], [10.375, 7.027, 11.257], [0.215, 10.23, 7.97], [7.665, 9.0, 12.042], [9.564, 5.928, 6.289], [4.812, 8.22, 11.463], [0.152, 10.073, 6.335], [2.788, 4.857, 14.787], [8.188, 4.433, 11.145], [8.408, 1.641, 6.04], [4.251, 2.934, 7.484], [5.741, 6.997, 7.711], [0.441, 4.08, 11.574], [5.97, 5.375, 7.632], [7.142, 5.053, 6.568], [8.04, 6.744, 9.988], [5.689, 0.572, 6.302], [8.088, 7.968, 7.166], [10.138, 7.206, 8.6], [1.936, 0.701, 11.585], [3.407, 7.49, 14.625], [7.179, 5.425, 10.369], [8.391, 1.663, 7.675], [4.184, 1.888, 10.33], [6.766, 9.087, 9.151], [2.854, 0.858, 6.348], [1.548, 0.157, 5.676], [4.211, 0.313, 5.632], [1.176, 0.64, 10.166], [9.478, 7.518, 10.023], [10.348, 3.828, 14.923], [5.944, 5.842, 11.281], [5.636, 3.693, 16.015], [2.952, 2.001, 11.431], [4.683, 4.481, 7.185], [10.4, 7.204, 12.881], [5.194, 6.835, 12.286], [2.734, 9.822, 11.894], [9.4, 2.431, 10.069], [3.076, 2.492, 6.423], [6.308, 1.2, 11.942], [1.2, 6.352, 13.429], [6.43, 4.784, 9.068], [9.18, 9.135, 10.08], [9.149, 4.119, 8.08], [7.608, 6.764, 14.365], [2.651, 0.53, 7.958], [3.784, 6.073, 12.61], [9.586, 7.378, 7.066], [9.504, 0.503, 5.641], [8.792, 3.213, 5.641], [6.974, 1.133, 5.451], [4.351, 0.24, 10.117], [6.045, 9.573, 6.796], [4.299, 9.745, 11.468], [5.433, 1.809, 7.339], [8.686, 4.574, 6.586], [7.368, 0.6, 10.811], [9.469, 3.457, 11.336], [2.786, 6.235, 13.894], [1.196, 0.878, 8.592], [1.094, 1.142, 17.266], [10.424, 8.464, 6.169], [8.32, 2.763, 20.796], [1.349, 6.592, 16.983], [4.27, 3.939, 18.556], [8.42, 6.796, 19.273], [10.099, 1.355, 22.733], [3.16, 3.882, 20.409], [3.355, 7.944, 18.607], [2.618, 5.686, 19.664], [4.883, 1.714, 18.958], [9.962, 3.98, 20.469], [10.333, 9.517, 20.392], [6.422, 9.315, 20.32], [6.599, 5.134, 24.122], [1.294, 3.347, 20.978], [4.85, 9.086, 24.486], [4.484, 10.467, 20.015], [4.85, 7.718, 23.016], [1.404, 7.836, 20.95], [3.094, 3.884, 22.536], [6.598, 6.602, 22.727], [10.102, 3.883, 22.539], [10.098, 5.133, 24.125], [3.097, 1.354, 22.731], [8.262, 1.586, 18.476], [4.846, 3.837, 24.487], [1.351, 9.083, 24.488], [6.982, 8.309, 18.578], [10.098, 6.602, 22.732], [4.988, 7.917, 20.692], [1.351, 3.836, 24.499], [1.348, 1.026, 24.549], [8.348, 1.029, 24.547], [1.402, 9.337, 18.98], [8.345, 6.281, 24.546], [6.606, 3.882, 22.539], [4.85, 1.027, 24.541], [8.566, 5.964, 17.385], [4.849, 2.468, 23.015], [6.606, 9.131, 22.533], [3.742, 3.95, 16.515], [1.348, 7.718, 23.013], [1.348, 6.279, 24.546], [8.349, 7.72, 23.014], [1.31, 7.218, 18.933], [4.912, 2.636, 20.835], [2.249, 9.365, 16.066], [6.68, 2.976, 18.705], [9.909, 8.031, 18.935], [10.099, 10.38, 24.119], [2.801, 9.491, 20.422], [1.367, 0.129, 21.091], [4.884, 5.176, 20.839], [3.1, 6.603, 22.732], [6.601, 10.383, 24.118], [10.101, 9.132, 22.532], [9.111, 0.3, 19.676], [6.59, 4.128, 20.445], [8.179, 8.188, 20.869], [1.348, 2.47, 23.022], [8.351, 2.472, 23.02], [3.098, 10.379, 24.118], [8.354, 3.837, 24.497], [8.495, 3.267, 16.9], [8.283, 5.308, 20.651], [3.098, 5.132, 24.123], [6.602, 1.354, 22.728], [10.318, 2.707, 18.839], [4.85, 6.28, 24.549], [8.352, 9.086, 24.489], [4.511, 6.319, 19.194], [3.098, 9.131, 22.531], [4.302, 6.043, 17.051], [10.484, 4.971, 16.827], [0.919, 1.054, 12.756], [8.283, 2.72, 14.723], [10.413, 5.538, 19.201], [9.305, 0.874, 14.707], [3.526, 7.914, 16.524], [6.963, 9.2, 16.754], [9.314, 2.609, 12.712], [2.638, 2.074, 19.3], [6.981, 4.705, 17.031], [5.045, 9.239, 16.508], [7.528, 5.293, 15.085], [5.234, 0.092, 12.476], [6.607, 0.546, 19.196], [1.782, 3.671, 17.42], [1.286, 3.282, 13.439], [6.212, 7.015, 13.539], [7.781, 8.032, 15.392], [4.104, 1.718, 17.067], [2.645, 0.716, 16.117], [2.623, 2.273, 14.904], [6.49, 5.627, 18.822], [9.261, 10.452, 12.91], [7.827, 0.45, 16.87]]}, "structure_after_r2SCAN": {"cell_angstrom": [10.5, 10.5, 30.0], "elements": "O Si Si Si O O O Si O O O O O O O Si O O Si Si O O Si O O Si O O Si O Si O Si O Si O O O Si O O O O O Si Si O O O Si O O O O Si O O Si O O O O O Si O Si O Si Si Si O O O O O Hf O Hf O O Hf Hf Hf Hf Hf O O O Hf O O O O Hf O Hf O O O O O O O O O O O O O Hf O Hf Hf O Hf Hf O O O O Hf Hf O O O Hf O O Hf O Hf Hf Hf O O O Hf O O O O Hf O O Ce O Ce O O Sn Sn O O Sn O O O O O Ce O O O Sn O O Ce O", "tags": "111010100110101011000100100011101000011111101111011010101000010100111010111121111111212121222221221212221222122122211111211122211122221122122121111111111111111111111111", "positions_angstrom": [[10.344, 8.914, 13.257], [7.616, 9.566, 10.461], [0.871, 2.693, 18.274], [6.634, 8.382, 7.709], [5.451, 2.403, 11.181], [3.826, 2.789, 9.024], [7.024, 1.533, 13.276], [9.465, 2.589, 8.477], [0.504, 2.255, 8.013], [8.757, 6.842, 13.557], [10.198, 7.117, 11.286], [0.215, 10.23, 7.97], [7.662, 9.106, 12.018], [9.564, 5.928, 6.289], [4.62, 8.269, 11.34], [0.152, 10.073, 6.335], [2.524, 5.048, 14.714], [8.057, 4.499, 11.177], [8.408, 1.641, 6.04], [4.251, 2.934, 7.484], [5.741, 6.997, 7.711], [0.3, 4.189, 11.551], [5.97, 5.375, 7.632], [7.142, 5.053, 6.568], [7.963, 6.785, 9.947], [5.689, 0.572, 6.302], [8.088, 7.968, 7.166], [10.138, 7.206, 8.6], [1.843, 0.821, 11.606], [3.068, 7.716, 14.515], [7.08, 5.495, 10.372], [8.391, 1.663, 7.675], [4.122, 1.942, 10.364], [6.766, 9.087, 9.151], [2.854, 0.858, 6.348], [1.548, 0.157, 5.676], [4.211, 0.313, 5.632], [1.132, 0.68, 10.168], [9.398, 7.566, 9.979], [9.968, 4.074, 14.931], [5.815, 5.921, 11.254], [5.207, 3.984, 15.981], [2.872, 2.097, 11.429], [4.683, 4.481, 7.185], [10.162, 7.356, 12.892], [4.996, 6.924, 12.204], [2.641, 9.951, 11.954], [9.337, 2.475, 10.075], [3.076, 2.492, 6.423], [6.248, 1.182, 11.922], [0.939, 6.455, 13.401], [6.43, 4.784, 9.068], [9.144, 9.185, 10.006], [9.149, 4.119, 8.08], [7.321, 7.01, 14.358], [2.651, 0.53, 7.958], [3.578, 6.194, 12.563], [9.586, 7.378, 7.066], [9.504, 0.503, 5.641], [8.792, 3.213, 5.641], [6.974, 1.133, 5.451], [4.259, 0.304, 10.124], [6.045, 9.573, 6.796], [4.174, 9.805, 11.45], [5.433, 1.809, 7.339], [8.686, 4.574, 6.586], [7.297, 0.662, 10.749], [9.342, 3.529, 11.313], [2.537, 6.407, 13.81], [1.196, 0.878, 8.592], [0.634, 1.475, 17.266], [10.424, 8.464, 6.169], [7.809, 3.168, 20.731], [0.828, 6.914, 16.909], [3.804, 4.263, 18.532], [7.918, 7.195, 19.228], [9.57, 1.785, 22.683], [2.653, 4.299, 20.364], [2.879, 8.329, 18.466], [2.136, 6.078, 19.558], [4.409, 2.106, 18.964], [9.451, 4.382, 20.422], [9.819, 9.886, 20.333], [5.902, 9.719, 20.272], [6.07, 5.564, 24.071], [0.779, 3.774, 20.919], [4.322, 9.516, 24.436], [3.993, 10.857, 19.974], [4.322, 8.148, 22.965], [0.904, 8.235, 20.879], [2.566, 4.314, 22.485], [6.07, 7.032, 22.677], [9.574, 4.313, 22.488], [9.57, 5.563, 24.074], [2.568, 1.784, 22.68], [7.773, 1.958, 18.418], [4.317, 4.267, 24.436], [0.823, 9.513, 24.437], [6.481, 8.716, 18.507], [9.569, 7.032, 22.681], [4.468, 8.321, 20.624], [0.822, 4.266, 24.448], [0.819, 1.456, 24.498], [7.82, 1.459, 24.497], [0.914, 9.718, 18.921], [7.816, 6.711, 24.495], [6.077, 4.312, 22.488], [4.321, 1.457, 24.49], [8.074, 6.257, 17.393], [4.321, 2.898, 22.964], [6.078, 9.561, 22.482], [3.328, 4.252, 16.506], [0.819, 8.148, 22.962], [0.819, 6.709, 24.495], [7.821, 8.15, 22.963], [0.829, 7.615, 18.851], [4.415, 3.054, 20.805], [1.808, 9.642, 15.921], [6.222, 3.404, 18.633], [9.413, 8.412, 18.85], [9.57, 10.81, 24.068], [2.272, 9.926, 20.391], [0.824, 0.538, 21.029], [4.367, 5.594, 20.787], [2.572, 7.033, 22.681], [6.072, 10.813, 24.067], [9.572, 9.562, 22.481], [8.682, 0.702, 19.563], [6.079, 4.552, 20.404], [7.678, 8.61, 20.803], [0.819, 2.9, 22.972], [7.822, 2.902, 22.97], [2.569, 10.809, 24.067], [7.825, 4.267, 24.446], [8.062, 3.55, 16.856], [7.774, 5.723, 20.613], [2.569, 5.562, 24.072], [6.074, 1.784, 22.677], [9.842, 3.131, 18.766], [4.322, 6.71, 24.498], [7.824, 9.516, 24.438], [4.029, 6.739, 19.143], [2.569, 9.561, 22.48], [3.808, 6.348, 17.001], [10.005, 5.294, 16.812], [0.786, 1.202, 12.73], [8.027, 2.898, 14.734], [9.932, 5.943, 19.169], [9.204, 1.158, 14.784], [3.092, 8.203, 16.402], [6.523, 9.528, 16.648], [9.178, 2.732, 12.716], [2.14, 2.463, 19.288], [6.531, 4.977, 17.016], [4.619, 9.514, 16.326], [7.201, 5.551, 15.092], [5.187, 0.066, 12.452], [6.144, 0.968, 19.199], [1.33, 4.006, 17.351], [0.986, 3.462, 13.487], [5.967, 7.217, 13.466], [7.423, 8.324, 15.349], [3.669, 1.985, 17.083], [2.204, 0.971, 16.197], [2.249, 2.49, 14.931], [5.981, 6.025, 18.766], [9.148, 10.626, 13.007], [7.311, 0.822, 16.773]]}, "run_times": ["melt and quench of 2 cells with the learned potential PET-MAD, 64 runs (168 atoms): 2,200 to 5,643 s each on 4 vCPUs (AMD EPYC, Intel Xeon).", "r²SCAN relaxation, 127 runs (168 atoms): 482 to 7,716 s each on 16 vCPUs (AMD EPYC, Intel Xeon).", "HSE06 single point, 4 runs (168 atoms): 494 to 1,278 s each on 16 vCPUs (AMD EPYC, Intel Xeon)."]}